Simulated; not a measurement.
{"formula": "CuNbO3", "space_group": "P2_1/c", "property": "Bader charges", "method": {"name": "r²SCAN, with Bader's analysis of the density", "program": "our DFT code", "known_error": "In our tests on over 100 crystals, our DFT code's and VASP's mean charges of an element differed by 0.01 e in the median, and by about 0.3 e at most, in perchlorates, where our DFT code's match a calculation with all the electrons."}, "notes": ["A Bader charge is not an oxidation state: in a salt it's usually smaller, and in an alloy it also counts how the atoms share the space.", "Our own script averages the atoms' charges, and gives any maximum of the density on a bond between two like atoms of a non-metal or metalloid to those atoms.", "The remaining notes are on the crystal's structure and ground state.", "A real form can lie above another if it is made at high pressure or temperature. DFT can also misrank two forms, as r²SCAN puts rutile above anatase, and hcp Co above bcc.", "r²SCAN binds monovalent Cu in oxides too weakly against divalent Cu and the metal, by about 0.1 eV for each Cu atom in our test against measurement. So it makes Cu₂O unstable against CuO and Cu, though the real one is stable.", "r²SCAN puts Cu's and Ag's filled d levels too high, so such a compound's gap is typically 0.8 to 1.5 eV too narrow, and can close."], "caution": "The crystal's structure or ground state is in some doubt; see the notes after the results.", "structure": {"cell": {"a": 5.65, "b": 5.115, "c": 7.685, "beta": 95.35}, "sites": [["Cu", "4e", 0.2403, 0.2303, 0.0025], ["Nb", "4e", 0.2584, 0.7321, 0.2815], ["O", "4e", 0.0527, 0.0646, 0.8079], ["O", "4e", 0.247, 0.6215, 0.0056], ["O", "4e", 0.437, 0.0549, 0.1917]], "relaxed_in": "r²SCAN", "starting_structure": "a measured one from the Crystallography Open Database"}, "values": {"mean_charges_e": {"Cu": 0.84, "Nb": 2.8, "O": -1.21}, "mean_basin_volumes_Å3": {"Cu": 11.3, "Nb": 9.2, "O": 11.6}}, "ground_state": {"method": "r²SCAN", "program": "our DFT code", "energy_above_hull_meV_per_atom": 73, "magnetic_order": "none"}, "notes_on_the_results": {"notes": ["The remaining notes are on the crystal's structure and ground state.", "The crystal's relaxation began in space group Pc with 20 atoms in the primitive cell, and ended within 0.03 Å of the higher symmetry of space group P2_1/c.", "Another structure of this formula, a measured one (COD 1530352) in space group C2/m, lies 41 meV per atom below the crystal."]}, "run_times": {"this_property": ["Our DFT code, r²SCAN single point with Bader charges (20 atoms, 168 k-points): 10 s on 16 vCPUs (AMD EPYC)."]}}